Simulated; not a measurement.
{"formula": "TiV4Ga", "space_group": "Cmmm", "property": "orbital make-up of the electronic states", "method": {"name": "r²SCAN, with Löwdin's projections of the states", "program": "our DFT code", "known_error": "In our tests on 61 crystals, our DFT code and VASP agreed within 0.05 eV on a centre and 1 point on a share nine times in ten, but another choice of orbitals often changes a share by 10 to 60% of itself, and typically moves a centre by 0.1 eV, or by 0.3 for an early metal's d and 0.7 for a metal's p."}, "notes": ["Our DFT code projects the states on free atoms' orbitals, made orthogonal by Löwdin's method, and our own script averages over energy, so counts and shares are approximate.", "A shell's centre is the mean energy of the middle 80% of its filled states, over all its element's atoms, and its marks are the means around their 10% and 90% points. Its count includes its share of the bonds, so a formally empty shell has one too.", "Energies are from the Fermi level, and states are counted down to −17 eV. A shell may have gaps between its marks, so its centre is a mean and needn't be a level. Weight in a distant band can pull a mark far out, and the centre too.", "Densities of states are of both spins, and are converged to about 5%, except beside narrow peaks and in dips. Those at the Fermi level are averaged over about 0.1 eV, so beside a steep edge they take in its tail.", "The rest of the states lies in shells that aren't named, such as most elements' outer s, or in no orbital, as between the atoms. Most metals' empty p shells aren't projected on, so their neighbours' counts and shares take in part of that weight.", "The remaining notes are on the crystal's structure and ground state.", "r²SCAN can give a metal moments that are too large, or that the real one lacks, and can choose the wrong order."], "structure": {"cell": {"a": 4.419, "b": 9.009, "c": 4.378}, "sites": [["Ti", "2a", 0, 0, 0], ["V", "4i", 0, 0.3199, 0], ["V", "4j", 0, 0.1776, 0.5], ["Ga", "2c", 0.5, 0, 0.5]], "relaxed_in": "r²SCAN", "starting_structure": "a calculated one from the Alexandria database"}, "values": {"filled_shells": {"Ti 3d": {"electrons_per_atom": 2.9, "centre_eV": -1.54, "lower_mark_eV": -3.3, "upper_mark_eV": -0.5}, "V 3d": {"electrons_per_atom": 3.9, "centre_eV": -1.45, "lower_mark_eV": -3.0, "upper_mark_eV": -0.5}, "Ga 4s": {"electrons_per_atom": 1.2, "centre_eV": -7.09, "lower_mark_eV": -8.1, "upper_mark_eV": -3.8}, "Ga 4p": {"electrons_per_atom": 2.8, "centre_eV": -2.79, "lower_mark_eV": -4.6, "upper_mark_eV": -0.8}}, "states_at_the_fermi_level_per_eV_per_atom": 0.62, "mean_states_per_eV_per_atom_in_ranges_from_the_fermi_level": {"−1.5 to 0 eV": 1.3, "−0.3 to 0 eV": 0.55, "0 to 0.3 eV": 0.55, "0 to 1.5 eV": 0.81}, "shares_at_the_fermi_level_percent": {"V 3d": 75, "Ti 3d": 8, "Ga 4p": 6, "Ga 4s": 1, "the rest": 10}, "states_at_the_fermi_level_per_eV_per_atom_of_its_element": {"Ti 3d": 0.31, "V 3d": 0.7, "Ga 4s": 0.036, "Ga 4p": 0.23}}, "ground_state": {"method": "r²SCAN", "program": "our DFT code", "energy_above_hull_meV_per_atom": 73, "magnetic_order": "antiferromagnetic"}, "notes_on_the_results": {"notes": ["Within 1.5 eV of the Fermi level the density of states, per eV and atom and averaged over about 0.1 eV, is highest (2.02) at −0.75 eV. It stays above half of that from −1.33 to −0.38 eV. Within 1.5 eV of the Fermi level it is lowest (0.36) at +1.30 eV."]}, "run_times": {"this_property": ["Our DFT code, r²SCAN single point with density of states (6 atoms, 648 k-points, 4,335-point k-mesh for the density of states, spin-polarised): 85 s on 16 vCPUs (AMD EPYC)."]}}